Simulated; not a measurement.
{"formula": "TiOBr", "space_group": "Pmmn", "property": "the paramagnet's gap, local moments and mass enhancement, from its d electrons' repulsion", "method": {"name": "DFT+DMFT, starting from the crystal as relaxed in r²SCAN+U+rVV10 (U = 1.4 eV on Ti)", "program": "w2dynamics 1.1.5; Quantum ESPRESSO 7.5; TRIQS 4.0.2", "settings": {"double_counting": "following", "bands": "pbesol", "kelvin": 600, "anion_u": true}, "run_in": "PBEsol+DMFT at 600 K", "by_quantity": ["band gap: PBEsol+DMFT at 600 K, paramagnetic"], "in_general": "Dynamical mean-field theory solves open d shells' density–density repulsion by quantum Monte Carlo, without magnetic order, spin–orbit coupling or correlations between atoms. It starts from DFT, with a fixed U lowering anions' p levels. U is from linear response (±0.5 eV), and J 70% of the atom's. Gaps are mostly within 1 eV of measurement (Fe₂O₃'s is nearly doubled), γ within about threefold. Some Mott insulators stay metallic. This calculation starts from PBEsol's bands. In our tests its gaps on r²SCAN's and PBEsol's bands differed by up to about 0.8 eV, either way. On r²SCAN's its γ was lower in 9 of 10 metals, typically by 15%, and so further below measurement in 8. On r²SCAN's bands over a third of the high-spin oxides of Mn, Fe and Co didn't settle, and so got no values. On PBEsol's, the fluoride MnF₂'s gap is 2 to 4 eV too narrow. Quantum ESPRESSO gives the bands and U. TRIQS gives the orbitals and lattice sums, and w2dynamics the Monte Carlo, which TRIQS repeats. Our own scripts run the loop, fit the self-energy, and derive gaps, masses and γ.", "caveats": ["A broad band may give none, though it holds many states. The gap is found from a self-energy that is continued from imaginary frequencies, so gaps that differ by under about 0.4 eV may differ only by noise.", "Hund's coupling, the double counting and the use of a U on anions were chosen here to suit measured gaps, masses and heat capacities, perhaps including this crystal's."]}, "structure": {"origin_choice": 2, "cell": {"a": 3.522, "b": 3.777, "c": 8.505}, "sites": [["Ti", "2a", 0.25, 0.25, 0.1106], ["O", "2b", 0.25, 0.75, 0.0495], ["Br", "2b", 0.25, 0.75, 0.6706]], "relaxed_in": "r²SCAN+U+rVV10 (U = 1.4 eV on Ti)", "starting_structure": "a measured one from the Crystallography Open Database"}, "values": {"paramagnet's_state_by_DMFT_(insulator_semimetal_bad_metal_damped_metal_or_Fermi_liquid)": "insulator", "paramagnet's_gap_by_DMFT_in_eV": 0.6, "magnetic_ions'_share_of_the_states_at_the_poorer_edge_of_the_gap_by_DMFT_taken_as_0_if_there_is_no_gap_or_a_wide_band_sets_it_in_%": 90, "mass_enhancement_by_DMFT": null, "electronic_heat_capacity_coefficient_γ_by_DMFT_per_formula_unit_in_mJ/(mol_K²)": null, "paramagnet's_largest_lasting_local_moment_along_one_axis_by_DMFT_in_μB": 1.0, "largest_instantaneous_local_moment_along_one_axis_by_DMFT_in_μB": 1.36}, "notes_on_the_results": {"notes": ["DFT+DMFT of the paramagnet at 600 K, by w2dynamics and TRIQS on Quantum ESPRESSO's PBEsol bands without spin. The p levels are lowered by a fixed U, from linear response in other compounds: 3 eV on Br and 8 eV on O. The d shells have U from linear response and J at 70% of the free atom's: 5.0 and 0.57 eV for Ti.", "The paramagnet is an insulator, with a gap of 0.6 eV, where the bands have none. In their nearest 0.5 eV, the main bodies of states are 90% Ti d on the filled side and 92% Ti d on the empty one.", "Ti's d shell holds 1.92 electrons with its share of the bonds (2.16 in the bands), and that number fluctuates by ±0.79. Electrons in each orbital, lowest level first (x lies along a, and z at right angles to a and b): mixed 1.00; dxy 0.19; dyz 0.17; dxz 0.26; mixed 0.31.", "Ti's moment is 1.36 μB at any instant, as a root mean square along one axis, and 0.98 μB of that lasts rather than being screened. Its d states peak at about −0.7, +1.3 and +2.7 eV from the middle of the gap. Peaks that lie over 1 eV away are rough, and may merge. A broad band may give none, though it holds many states. The gap is found from a self-energy that is continued from imaginary frequencies, so gaps that differ by under about 0.4 eV may differ only by noise."]}, "run_times": {"this_calculation": ["Quantum ESPRESSO, DFPT@PBEsol linear-response Hubbard U with its ground state (6 atoms, 1 perturbed atom, coarse k- and q-meshes): 2.6 min on 16 vCPUs (Intel Xeon)."]}}